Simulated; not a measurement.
{"formula": "MnNi15Sb4", "space_group": "P4/mmm", "property": "orbital make-up of the electronic states", "method": {"name": "r²SCAN, with Löwdin's projections of the states", "program": "our DFT code", "known_error": "In our tests on 61 crystals, our DFT code and VASP agreed within 0.05 eV on a centre and 1 point on a share nine times in ten, but another choice of orbitals often changes a share by 10 to 60% of itself, and typically moves a centre by 0.1 eV, or by 0.3 for an early metal's d and 0.7 for a metal's p."}, "notes": ["Our DFT code projects the states on free atoms' orbitals, made orthogonal by Löwdin's method, and our own script averages over energy, so counts and shares are approximate.", "A shell's centre is the mean energy of the middle 80% of its filled states, over all its element's atoms, and its marks are the means around their 10% and 90% points. Its count includes its share of the bonds, so a formally empty shell has one too.", "Energies are from the Fermi level, and states are counted down to −12 eV, or −17 for Sb 5s and Sb 5p. A shell may have gaps between its marks, so its centre is a mean and needn't be a level. Weight in a distant band can pull a mark far out, and the centre too.", "Densities of states are of both spins, and are converged to about 5%, except beside narrow peaks and in dips. Those at the Fermi level are averaged over about 0.1 eV, so beside a steep edge they take in its tail.", "The rest of the states lies in shells that aren't named, such as most elements' outer s, or in no orbital, as between the atoms. Most metals' empty p shells aren't projected on, so their neighbours' counts and shares take in part of that weight.", "These states are calculated without spin–orbit coupling, which would split Sb 5p.", "The remaining notes are on the crystal's structure and ground state.", "r²SCAN can give a metal moments that are too large, or that the real one lacks, and can choose the wrong order."], "caution": "The crystal's structure or ground state is in some doubt; see the notes after the results.", "structure": {"cell": {"a": 3.676, "c": 18.223}, "sites": [["Mn", "1a", 0, 0, 0], ["Ni", "1c", 0.5, 0.5, 0], ["Ni", "2e", 0, 0.5, 0.5], ["Ni", "2h", 0.5, 0.5, 0.1978], ["Ni", "2h", 0.5, 0.5, 0.3988], ["Ni", "4i", 0, 0.5, 0.0936], ["Ni", "4i", 0, 0.5, 0.2972], ["Sb", "2g", 0, 0, 0.1937], ["Sb", "2g", 0, 0, 0.398]], "relaxed_in": "r²SCAN", "starting_structure": "a calculated one from the Alexandria database"}, "values": {"filled_shells": {"Mn 3d": {"electrons_per_atom": 5.6, "centre_eV": -2.81, "lower_mark_eV": -4.6, "upper_mark_eV": -1.0}, "Ni 3d": {"electrons_per_atom": 8.9, "centre_eV": -2.11, "lower_mark_eV": -3.9, "upper_mark_eV": -0.9}, "Sb 5s": {"electrons_per_atom": 1.6, "centre_eV": -11.11, "lower_mark_eV": -12.8, "upper_mark_eV": -4.6}, "Sb 5p": {"electrons_per_atom": 3.6, "centre_eV": -5.51, "lower_mark_eV": -7.7, "upper_mark_eV": -2.5}}, "states_at_the_fermi_level_per_eV_per_atom": 0.69, "mean_states_per_eV_per_atom_in_ranges_from_the_fermi_level": {"−1.5 to 0 eV": 1.64, "−0.3 to 0 eV": 0.51, "0 to 0.3 eV": 0.84, "0 to 1.5 eV": 0.5}, "shares_at_the_fermi_level_percent": {"Ni 3d": 80, "Sb 5p": 13, "Mn 3d": 1, "Sb 5s": 1, "the rest": 6}, "states_at_the_fermi_level_per_eV_per_atom_of_its_element": {"Mn 3d": 0.14, "Ni 3d": 0.73, "Sb 5s": 0.021, "Sb 5p": 0.45}}, "ground_state": {"method": "r²SCAN", "program": "our DFT code", "energy_above_hull_meV_per_atom": 31, "magnetic_order": "ferromagnetic", "kind_of_order_is_decided_in_this_method": false}, "notes_on_the_results": {"notes": ["Within 1.5 eV of the Fermi level the density of states, per eV and atom and averaged over about 0.1 eV, is highest (3.72) at the lower end of that range. Within 1.5 eV of the Fermi level it is lowest (0.34) at the upper end of that range.", "The remaining notes are on the crystal's structure and ground state.", "The magnetic order is undecided, since the lowest states are too close to rank with confidence."]}, "run_times": {"this_property": ["Our DFT code, r²SCAN single point with density of states (20 atoms, 300 k-points, 1,296-point k-mesh for the density of states, spin-polarised): 6.1 min on 16 vCPUs (Intel Xeon)."]}}